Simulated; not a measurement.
{"formula": "ThNi2H2", "space_group": "P6/mmm", "property": "orbital make-up of the electronic states", "method": {"name": "r²SCAN, with Löwdin's projections of the states", "program": "our DFT code", "known_error": "In our tests on 61 crystals, our DFT code and VASP agreed within 0.05 eV on a centre and 1 point on a share nine times in ten, but another choice of orbitals often changes a share by 10 to 60% of itself, and typically moves a centre by 0.1 eV, or by 0.3 for an early metal's d and 0.7 for a metal's p."}, "notes": ["Our DFT code projects the states on free atoms' orbitals, made orthogonal by Löwdin's method, and our own script averages over energy, so counts and shares are approximate.", "A shell's centre is the mean energy of the middle 80% of its filled states, over all its element's atoms, and its marks are the means around their 10% and 90% points. Its count includes its share of the bonds, so a formally empty shell has one too.", "Energies are from the Fermi level, and states are counted down to −12 eV, or −17 for Th 6d. A shell may have gaps between its marks, so its centre is a mean and needn't be a level. Weight in a distant band can pull a mark far out, and the centre too.", "Densities of states are of both spins, and are converged to about 5%, except beside narrow peaks and in dips. Those at the Fermi level are averaged over about 0.1 eV, so beside a steep edge they take in its tail.", "The rest of the states lies in shells that aren't named, such as most elements' outer s, or in no orbital, as between the atoms. Most metals' empty p shells aren't projected on, so their neighbours' counts and shares take in part of that weight.", "The d shell of Th is wide enough to take in part of the neighbours' states, so its weight in the filled states and at the Fermi level can be too high.", "The f shell of Th is empty in the free atom, so its count is mixed in from other states, and its weight in the filled states and at the Fermi level depends much on the projection.", "These states are calculated without spin–orbit coupling, which would split Th 5f and Th 6d."], "structure": {"cell": {"a": 4.325, "c": 3.486}, "sites": [["Th", "1a", 0, 0, 0], ["Ni", "2d", "1/3", "2/3", 0.5], ["H", "2c", "1/3", "2/3", 0]], "relaxed_in": "r²SCAN", "starting_structure": "a calculated one from the Materials Project"}, "values": {"filled_shells": {"Th 6d": {"electrons_per_atom": 3.0, "centre_eV": -3.29, "lower_mark_eV": -6.8, "upper_mark_eV": -0.5}, "Th 5f": {"electrons_per_atom": 0.7, "centre_eV": -2.08, "lower_mark_eV": -5.1, "upper_mark_eV": -0.3}, "Ni 3d": {"electrons_per_atom": 8.8, "centre_eV": -1.93, "lower_mark_eV": -3.2, "upper_mark_eV": -0.7}, "H 1s": {"electrons_per_atom": 1.1, "centre_eV": -6.26, "lower_mark_eV": -7.9, "upper_mark_eV": -3.6}}, "states_at_the_fermi_level_per_eV_per_atom": 0.47, "mean_states_per_eV_per_atom_in_ranges_from_the_fermi_level": {"−1.5 to 0 eV": 1.03, "−0.3 to 0 eV": 0.6, "0 to 0.3 eV": 0.46, "0 to 1.5 eV": 0.47}, "shares_at_the_fermi_level_percent": {"Th 6d": 35, "Ni 3d": 34, "Th 5f": 12, "H 1s": 3, "the rest": 16}, "states_at_the_fermi_level_per_eV_per_atom_of_its_element": {"Th 6d": 0.81, "Th 5f": 0.29, "Ni 3d": 0.4, "H 1s": 0.03}}, "ground_state": {"method": "r²SCAN", "program": "our DFT code", "energy_above_hull_meV_per_atom": 78, "magnetic_order": "none"}, "notes_on_the_results": {"notes": ["Within 1.5 eV of the Fermi level the density of states, per eV and atom and averaged over about 0.1 eV, is highest (2.49) at −1.35 eV. It stays above half of that from −1.63 to −1.12 eV, which reaches beyond those 1.5 eV. Within 1.5 eV of the Fermi level it is lowest (0.17) at the upper end of that range."]}, "run_times": {"this_property": ["Our DFT code, r²SCAN single point with density of states (5 atoms, 10×10×10 k-mesh, 6,156-point k-mesh for the density of states): 17 s on 4 vCPUs (AMD EPYC)."]}}